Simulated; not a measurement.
{"formula": "Sr6Sn2Ge", "space_group": "P-62m", "property": "relaxed structure and formation energy", "method": {"name": "r²SCAN", "program": "dft", "known_error": "On alloys and other crystals with few anions or none in our tests, it missed measured formation enthalpies by 0.05 eV per atom and volumes by 1.5% on average. Its competing phases and elements may have used any of our builds. Put on one zero, their energies agreed within 0.13 meV per atom in nine of ten, but about one magnetic run in fifty ended in another state."}, "notes": ["A learned potential took the relaxation's first steps, and DFT finished it. No distortion of lower symmetry was looked for, except any that an order of spins or orbitals brings, so the crystal may be unstable against one.", "The values with spin–orbit coupling rest on a further run, with no atom moved. All the others leave it out.", "The hull is built from a list of measured and predicted phases of these elements, in the same method. Most of those were relaxed by a learned potential and then loosely by DFT, which in a few left the potential's cell as it was.", "A label such as Sr1 counts that element's sites, in the structure's order.", "The formation energy is relative to fcc Sr (ferromagnetic in r²SCAN, unlike the real metal; the moments lower that metal by about 8 meV per Sr atom), grey Sn and diamond Ge.", "Our list of phases has no other structure of this formula, so none was compared.", "r²SCAN puts grey tin, the reference for Sn, about 0.1 eV per atom too far below white tin, the metal (against the real difference in Mehl et al., arXiv:2010.07168). So a metal's formation energy can be about 0.1 eV too high for each Sn atom, as our fit to measured intermetallics also finds, with a wide scatter. That changes its energy above the hull only where elemental Sn is a competing phase."], "caution": "Some of these results are doubtful; see the notes after them.", "structure": {"cell": {"a": 8.745, "c": 5.015}, "sites": [["Sr", "3f", 0.249, 0, 0], ["Sr", "3g", 0.5862, 0, 0.5], ["Sn", "2c", "1/3", "2/3", 0], ["Ge", "1b", 0, 0, 0.5]], "relaxed_in": "r²SCAN", "before_relaxation": {"source": "a calculated one from the Alexandria database", "space_group": "P-62m", "cell": {"a": 8.791, "c": 5.02}, "sites": [["Sr", "3f", 0.2487, 0, 0], ["Sr", "3g", 0.5858, 0, 0.5], ["Sn", "2c", "1/3", "2/3", 0], ["Ge", "1b", 0, 0, 0.5]]}}, "values": {"formation_energy_eV_per_atom": -0.68, "energy_above_hull_meV_per_atom": 39, "cohesive_energy_eV_per_atom": 3.03, "band_gap_eV": 0.0, "states_at_fermi_level_per_eV_per_atom": 0.015, "unenhanced_sommerfeld_coefficient_mJ_per_K2_per_mol_of_atoms": 0.03, "density_g_per_cm3": 4.18, "volume_Å3_per_atom": 36.91, "magnetic_order": "none", "formation_energy_with_spin_orbit_eV_per_atom": -0.681, "band_gap_with_spin_orbit_eV": 0.0, "states_at_fermi_level_with_spin_orbit_per_eV_per_atom": 0.015, "dimensions_of_bonding": 3, "is_polar": false, "nearest_neighbours_Å": {"Sr–Ge": 3.32, "Sr–Sn": 3.35}, "neighbours": {"Sr1": "2 Ge at 3.32 Å, 2 Sn at 3.35 Å and 8 Sr (2 at 3.77, 2 at 3.87 and 4 at 4.03 Å)", "Sr2": "1 Ge at 3.62 Å, 4 Sn at 3.64 Å and 6 Sr (2 at 3.87 and 4 at 4.03 Å)", "Sn": "9 Sr (3 at 3.35 and 6 at 3.64 Å) [tricapped trigonal prism]", "Ge": "9 Sr (6 at 3.32 and 3 at 3.62 Å) [tricapped trigonal prism]"}, "lowest_mixture_of_other_formulas": [{"formula": "Sr2Sn", "space_group": "Pnma", "share_of_atoms": 0.667, "formation_energy_eV_per_atom": -0.753, "structure_is_from": "the Materials Project"}, {"formula": "Sr2Ge", "space_group": "Pnma", "share_of_atoms": 0.333, "formation_energy_eV_per_atom": -0.649, "structure_is_from": "the Materials Project"}], "energy_above_that_mixture_meV_per_atom": 39}, "notes_on_the_results": {"notes": ["The states at the Fermi level are averaged over about 0.1 eV. The mesh of k-points doesn't resolve so few, so they and the Sommerfeld coefficient are only rough.", "No moments survive from a start with parallel spins.", "Any gap is under 0.05 eV, as the valence and conduction bands touch or nearly do. They are at most 0.01 eV apart.", "With spin–orbit coupling any gap is at most 0.03 eV.", "Its bands, in r²SCAN, touch or overlap only slightly, and that functional can close a real gap."]}, "run_times": {"relaxation_and_ground_state": ["The learned potential PET-MAD, first guess at the structure, which DFT may not use (9 atoms): 16 s on 4 vCPUs (AMD EPYC).", "r²SCAN single point, 3 runs (9 atoms, 45 k-points): from 7 s (light settings) to 19 s (spin-polarised, light settings) on 4 vCPUs (AMD EPYC), summing to 45 s.", "r²SCAN relaxation (9 atoms, 96 k-points, 5 steps): 26 s on 4 vCPUs (AMD EPYC).", "r²SCAN relaxation, 2 runs (9 atoms): 8 s (200 k-points, 2 steps) and 16 s (360 k-points, 3 steps) on 16 vCPUs (AMD EPYC).", "r²SCAN single point with band energies, 2 runs (9 atoms, 200 k-points): 16 s (bands at 89 k-points) and 25 s (bands at 211 k-points) on 16 vCPUs (AMD EPYC).", "r²SCAN single point with band energies, 2 runs (9 atoms, 200 k-points): 22 s (bands at 14 k-points) and 24 s (bands at 27 k-points) on 4 vCPUs (AMD EPYC).", "r²SCAN single point with density of states (9 atoms, 96 k-points, 768-point k-mesh for the density of states): 34 s on 4 vCPUs (AMD EPYC).", "r²SCAN+SOC single point with density of states (9 atoms, 96 k-points, 768-point k-mesh for the density of states): 97 s on 16 vCPUs (AMD EPYC).", "r²SCAN+SOC single point with band energies (9 atoms, 96 k-points, bands at 11 k-points): 16 s on 16 vCPUs (AMD EPYC).", "Together these used 59 vCPU-minutes."]}}